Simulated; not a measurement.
{"formula": "Zr2Ni2Zn3", "space_group": "C2/m", "property": "plasma frequency and Fermi velocity", "method": {"name": "r²SCAN", "program": "The DFT code and BoltzTraP2 26.3.1", "known_error": "In our tests on 28 metals, its plasma frequencies missed the measured ones by 13% in the median and were mostly too high, most of all in the magnets Fe and FeSn, at 1.7 and 2.6 times the measured."}, "notes": ["BoltzTraP2 interpolated the bands from 1418 irreducible k-points. The sums over the Fermi surface are at 300 K, without spin–orbit coupling. The plasma frequency is Drude's, unscreened. All electrons are taken to have one mean free path λ, which isn't calculated. Correlations that make electrons heavier are left out."], "caution": "The crystal's structure or ground state is in some doubt; see the notes after the results.", "structure": {"cell": {"a": 9.163, "b": 4.044, "c": 5.977, "beta": 104.18}, "sites": [["Zr", "4i", 0.3803, 0, 0.6449], ["Ni", "4i", 0.1029, 0, 0.6657], ["Zn", "2a", 0, 0, 0], ["Zn", "4i", 0.2929, 0, 0.1235]], "relaxed_in": "r²SCAN", "starting_structure": "a calculated one from the Alexandria database"}, "values": {"plasma_frequency_eV": 3.95, "rms_fermi_velocity_1e5_m_per_s": 4.27, "resistivity_times_mean_free_path_1e-16_ohm_m2": 14.3, "lowest_plasma_frequency_eV": 2.76, "highest_plasma_frequency_eV": 4.7, "resistivity_times_mean_free_path_along_best_axis_1e-16_ohm_m2": 10.8, "resistivity_times_mean_free_path_along_worst_axis_1e-16_ohm_m2": 25.8}, "ground_state": {"method": "r²SCAN", "program": "dft", "energy_above_hull_meV_per_atom": 60, "magnetic_order": "none"}, "notes_on_the_results": {"notes": ["The plasma frequency is 4.70 eV along b, 4.14 at 4° from [10−1] and 2.76 at 24° from the normal to the ab plane, with a root mean square of 3.95. On their own k-mesh, these sums have 0.50 states per eV and atom at the Fermi level.", "The resistivity times λ is 10.8 × 10⁻¹⁶ Ω m² along b, 12.7 at 5° from [10−1] and 25.8 at 23° from the normal to the ab plane, with a harmonic mean of 14.3.", "The remaining notes are on the crystal's structure and ground state.", "The crystal lies 60 meV per atom above another structure of this formula, one built by analogy with a form of Zr₂Pd₂Zn₃, in space group C2/m too but with its atoms arranged differently."]}, "run_times": {"this_property": ["r²SCAN single point with band energies, 5 runs (7 atoms, 450 k-points): from 14 s (bands at 216 k-points) to 35 s (bands at 1,418 k-points) on 16 vCPUs (Intel Xeon), summing to 1.7 min.", "BoltzTraP2, band interpolation and Boltzmann transport, 3 runs (7 atoms): from 6 s (5 bands, 216 irreducible k-points) to 13 s (5 bands, 1,418 irreducible k-points) on 4 vCPUs (AMD EPYC), summing to 26 s.", "Together these used 29 vCPU-minutes."]}}